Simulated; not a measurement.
{"formula": "Mg4P6N12S", "space_group": "I-43m", "property": "Seebeck coefficient against doping and temperature", "of": {"carriers": "electrons"}, "method": {"name": "Boltzmann equation at a constant relaxation time, on HSE06's bands with spin–orbit coupling, as our own script fitted them to its levels and r²SCAN's", "program": "The DFT code and BoltzTraP2 26.3.1"}, "notes": ["BoltzTraP2 interpolated the bands from 61 k-points that symmetry leaves distinct, and misses further points near the edges by about 1 meV.", "Each mass is that of one parabolic band with as many electrons and the same conductivity or Seebeck coefficient.", "While one sign of carrier conducts, the coefficient depends on how the relaxation time changes with energy, and not on its length. The second set of values has scattering in proportion to the density of states, which in doped crystals missed measurements by more, nearly always falling short, and sometimes had the wrong sign.", "Doping only moves the Fermi level in the static crystal's bands, which is crude at 10²¹ per cm³. Phonon drag and polarons are left out, and whether the crystal can be so doped or so heated isn't calculated.", "The remaining notes are on the crystal's structure and ground state.", "The gap in r²SCAN is typically 20 to 30% too narrow, by our tests."], "caution": "Some of these results are doubtful; see the notes after them.", "structure": {"cell": {"a": 8.285}, "sites": [["Mg", "8c", 0.1713, 0.1713, 0.1713], ["P", "12d", 0.25, 0.5, 0], ["N", "24g", 0.1428, 0.1428, 0.4173], ["S", "2a", 0, 0, 0]], "relaxed_in": "r²SCAN", "starting_structure": "a measured one from the Crystallography Open Database"}, "values": {"net_doping_per_cm3": [1e+18, 1e+19, 1e+20, 1e+21], "seebeck_coefficient_microvolt_per_K": {"300 K": [-404, -214, -70, null], "600 K": [-496, -300, -127, null], "900 K": [-552, -355, -172, -74]}, "seebeck_coefficient_with_scattering_by_density_of_states_microvolt_per_K": {"300 K": [-352, -167, -41, null], "600 K": [-442, -248, -82, null], "900 K": [-493, -296, -115, 19]}, "conductivity_over_relaxation_time_1e18_per_ohm_m_s": {"300 K": [0.054, 0.54, 4.9, null], "600 K": [0.051, 0.5, 4.7, null], "900 K": [0.047, 0.47, 4.4, 27]}, "fermi_level_above_the_conduction_band_bottom_eV": {"300 K": [-0.06, 0.01, 0.15, null], "600 K": [-0.17, -0.04, 0.13, null], "900 K": [-0.31, -0.12, 0.1, 0.48]}, "conductivity_mass_in_electron_masses": {"300 K": [0.52, 0.53, 0.57, null], "600 K": [0.55, 0.56, 0.6, null], "900 K": [0.6, 0.6, 0.64, 1.0]}, "seebeck_mass_in_electron_masses": {"300 K": [0.5, 0.5, 0.52, null], "600 K": [0.51, 0.51, 0.52, null], "900 K": [0.52, 0.52, 0.54, 0.86]}, "highest_power_factor_over_relaxation_time_1e10_W_per_m_K2_s": {"300 K": 2.8, "600 K": 7.6, "900 K": 15}, "doping_at_that_power_factor_per_cm3": {"300 K": 3e+19, "600 K": 8e+19, "900 K": 1e+21}, "seebeck_coefficient_at_that_power_factor_microvolt_per_K": {"300 K": -131, "600 K": -142, "900 K": -74}, "with_a_coefficient_of_at_least_100_microvolt_per_K": {"highest_power_factor_over_relaxation_time_1e10_W_per_m_K2_s": {"900 K": 13}, "doping_at_that_power_factor_per_cm3": {"900 K": 2e+20}, "seebeck_coefficient_at_that_power_factor_microvolt_per_K": {"900 K": -141}}, "gap_of_these_bands_eV": 6.35}, "ground_state": {"method": "r²SCAN", "program": "dft", "energy_above_hull_meV_per_atom": 0, "magnetic_order": "none"}, "notes_on_the_results": {"notes": ["The bands are r²SCAN's, corrected by a fit to HSE06's own levels at 34 k-points. Near the edges the fit misses a point that is left out of it by about 2 meV, on average.", "The bands have a gap of 6.35 eV, against a gap of 5.52 eV in r²SCAN with spin–orbit coupling.", "Within 0.3 eV of their bottom, the conduction bands have minima at Γ (one valley).", "A null Seebeck coefficient at one doping is where the Fermi level would lie over 0.5 eV beyond the gap, which wasn't calculated.", "The highest power factor is sought among the dopings of 10¹⁷ to 10²¹ per cm³ that give the coefficient the carriers' own sign, and leave the Fermi level within 0.5 eV of the gap. At 900 K it is still rising at one of those limits. At 900 K its coefficient is under 100 μV/K in size, so the carriers' own conduction of heat would leave a poor thermoelectric."], "on_the_method": {"known_error": "In our only tests with gaps over 1 eV in r²SCAN, on three oxides and TiCoSb, whose gaps reach 2.2 eV, it fell short of all 14 measured coefficients, typically by a third."}}, "run_times": {"this_property": ["r²SCAN+SOC single point with band energies, 5 runs (23 atoms, 32 k-points): from 15 s (bands at 4 k-points) to 79 s (bands at 83 k-points) on 16 vCPUs (AMD EPYC), summing to 2.6 min.", "Gaussian-process model of a hybrid's correction to the bands, 3 runs: 1 to 2 s each on 4 vCPUs (AMD EPYC), summing to 5 s.", "HSE06+SOC single point with band energies, 3 runs (23 atoms, 3×3×3 k-mesh, light settings): from 2.3 min (bands at 9 k-points) to 2.5 min (bands at 12 k-points) on 32 vCPUs (AMD EPYC), summing to 7.3 min.", "BoltzTraP2, band interpolation and Boltzmann transport (23 atoms, 32 bands, 61 irreducible k-points): 10 s on 4 vCPUs (AMD EPYC).", "BoltzTraP2, band interpolation and search for valleys (23 atoms, 32 bands, 61 irreducible k-points): 2 s on 4 vCPUs (AMD EPYC).", "Together these used 4.6 vCPU-hours."]}}